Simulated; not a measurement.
{"formula": "NbV6Mo", "space_group": "Amm2", "property": "magnetic moments under pressure", "method": {"name": "r²SCAN, from cells of slightly less and more volume with the shape and atoms relaxed, at 0 K", "program": "dft", "known_error": "In our tests of r²SCAN on three strongly magnetic metals, the net moment's fall with pressure was within 12% of the measured one in two of them, but three times too small in YFe₂, and in 29 crystals whose d ln m/d ln V was 1 or more, another meta-GGA found no magnetic order in half, and typically differed by a factor of two in the rest."}, "notes": ["The remaining notes are on the crystal's structure and ground state.", "r²SCAN can give a metal moments that are too large, or that the real one lacks, and can choose the wrong order."], "structure": {"cell": {"a": 4.354, "b": 8.563, "c": 6.15}, "sites": [["Nb", "2a", 0, 0, 0], ["V", "2a", 0, 0, 0.5006], ["V", "2b", 0.5, 0, 0.2562], ["V", "4d", 0, 0.2449, 0.2504], ["V", "4e", 0.5, 0.2465, 0.4994], ["Mo", "2b", 0.5, 0, 0.7446]], "relaxed_in": "r²SCAN", "starting_structure": "a calculated one from the Alexandria database"}, "values": {"log_moment_slope_with_log_volume": 8.58, "hydrostatic_bulk_modulus_GPa": 158}, "ground_state": {"method": "r²SCAN", "program": "dft", "energy_above_hull_meV_per_atom": 60, "magnetic_order": "antiferromagnetic"}, "notes_on_the_results": {"notes": ["With 2% less and more volume (steps of 0.02 in ln V), and the shape and atoms relaxed, in the same magnetic order, the pressure changes by +3.29 and −3.03 GPa, which is a bulk modulus of 158 GPa. Each 1% of volume changes a by 0.25%, b by 0.39% and c by 0.36%.", "The integral of the spin density's size, which is 0.60 μB per atom, changes by −17.87% when squeezed and by +16.47% when stretched, so d ln m/d ln V is 8.58."]}, "run_times": {"this_property": ["r²SCAN relaxation in a fixed cell, 6 runs (16 atoms, 384 k-points, spin-polarised): from 82 s (3 steps) to 2.6 min (4 steps) on 16 vCPUs, summing to 12 min."]}}